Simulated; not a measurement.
{"formula": "SrCaFe2O5", "space_group": "Pna2_1", "property": "magnetic ground state among collinear orders", "method": {"name": "r²SCAN+U (U = 2.5 eV on Fe)", "program": "dft", "known_error": "On oxides and halides with a U in our tests, it told rightly whether a magnet has a net moment or is an antiferromagnet in 158 of 184, missed measured ordered moments by 0.3 μB on average, and gave an order to 10 of 11 that really have none. Its competing phases and elements may have used any of our builds. Put on one zero, their energies agreed within 0.13 meV per atom in nine of ten, but about one magnetic run in fifty ended in another state."}, "notes": ["The moments are spins alone, and a site's is that within a sphere whose radius is about 0.4 of its atom's shortest bond.", "A label such as Fe1 counts that element's sites, in the structure's order.", "In our tests on oxides, the gap in r²SCAN with a U missed measured ones by 0.5 eV on average, and was about as often too wide as too narrow."], "caution": "Some of these results are doubtful; see the notes after them.", "values": {"magnetic_order": "antiferromagnetic", "kind_of_order_is_decided_in_this_method": true, "net_moment_μB_per_formula_unit": 0.0, "site_moments_μB": {"Fe1": [3.88, -3.88], "Fe2": [3.66, -3.66], "O1": [0.13, -0.13], "O2": [0.1, -0.1]}, "list_of_orders": [{"order": "the ground state's order (spins opposed in all of the Fe2–Fe2 pairs at 3.43 Å, all of the Fe1–Fe2 pairs at 3.67 Å, all of the Fe1–Fe1 pairs at 3.95 Å and all of the Fe1–Fe2 pairs at 3.98 Å)", "energy_meV_per_magnetic_atom": -231}, {"order": "spins opposed in all of the Fe2–Fe2 pairs at 3.43 Å, all of the Fe1–Fe2 pairs at 3.67 Å, all of the Fe1–Fe1 pairs at 3.95 Å and none of the Fe1–Fe2 pairs at 3.98 Å", "energy_meV_per_magnetic_atom": -201}, {"order": "spins opposed in all of the Fe2–Fe2 pairs at 3.43 Å, half of the Fe1–Fe2 pairs at 3.67 Å, all of the Fe1–Fe1 pairs at 3.95 Å and half of the Fe1–Fe2 pairs at 3.98 Å", "energy_meV_per_magnetic_atom": -196}, {"order": "parallel spins", "energy_meV_per_magnetic_atom": 0}]}, "structure": {"cell": {"a": 5.48, "b": 5.655, "c": 15.115}, "sites": [["Sr", "4a", 0.0112, 0.017, 0], ["Ca", "4a", 0.0097, 0.0272, 0.2845], ["Fe", "4a", 0.0061, 0.5004, 0.8837], ["Fe", "4a", 0.0493, 0.5694, 0.1438], ["O", "4a", 0.0018, 0.5456, 0.5297], ["O", "4a", 0.0375, 0.5755, 0.7485], ["O", "4a", 0.1079, 0.1298, 0.6491], ["O", "4a", 0.242, 0.2501, 0.3964], ["O", "4a", 0.2452, 0.7474, 0.3733]], "relaxed_in": "r²SCAN+U (U = 2.5 eV on Fe)", "starting_structure": "a calculated one from the Open Quantum Materials Database"}, "ground_state": {"method": "r²SCAN+U", "program": "dft", "energy_above_hull_meV_per_atom": 0}, "notes_on_the_results": {"notes": ["By their coarse meshes of k-points, the list's energies can be several meV off.", "Spins are opposed in all of the Fe2–Fe2 pairs at 3.42 Å and in all of the Fe1–Fe2 pairs at 3.66 Å. The spins form alternating (102) layers, 2.2 Å apart. The pairs that O bridges at over 140° are Fe–O–Fe at 3.94 Å (169 to 171°) and 3.96 Å (151°), all opposed.", "This is the lowest state found from 40 collinear starts. The list's distances and energies, per Fe, are from rougher runs with fewer k-points, on the structure relaxed from parallel spins. With the two compared states relaxed and with the full k-points, this state lies 239 meV per Fe below parallel spins. The list leaves out further states, from −193 up."]}}